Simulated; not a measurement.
{"series": "Films of Ti2Rh (space group I4/mmm) with diffuse faces", "what_changes": "the face and the current's direction", "about": "These values are gathered from the members' own records, and the series may have further members that aren't given here. A pair of members is compared in the methods that have both. The methods disagree on it if two put it in opposite orders, each by more than any stated margin, and it's otherwise too close to tell if one is within that margin. Signs are counted likewise. A percentage is null where the mean size is within the margin. Agreement between methods doesn't show that they're right.", "quantities": [{"quantity": "the resistivity at 10 nm and 295 K, in µΩ cm", "methods_and_checks": ["Plane-wave PAW DFT, on perfect crystals, each at its functional's own 0 K lattice. Each film or square line is a flawless single crystal at 295 K, with the bulk's bands, and with walls that are assumed to scatter every electron diffusely. Grain boundaries, liners, surface states and confinement are left out, so the narrowest widths only show that model's limit. It's solved in the relaxation-time approximation, in which each state takes the transport time of the nearest patch of the Fermi surface in the bulk's full Boltzmann solution for scattering by phonons. A mean is over 192 evenly spread orientations, as for long grains in series. This model passed its lab check on elemental metals' films. With diffuse faces the main method differed from 16 measured rises in resistivity of thin single-crystal films, of 6 elemental metals and nearly all from one laboratory, by 39% on average (12 too low), where our limit for passing is 50%, and gave about half of the one magnet's. It differed from 12 less certain values by a factor of 1.5 on average. An earlier study of this model missed a stricter limit on more films. Lines are unchecked. No compound has a firm check. The indices count a conventional cell whose a, b and c are 3.05, 3.05 and 9.81 Å."], "members": [{"member": "(001), with the current along [100]", "r²SCAN": 13.3, "PBEsol": 13.5, "RPBE": 15.1, "r²SCAN with spin–orbit coupling": 13.4}, {"member": "(001), with the current at right angles to [100]", "r²SCAN": 13.3, "PBEsol": 13.5, "RPBE": 15.1, "r²SCAN with spin–orbit coupling": 13.4}, {"member": "(100), with the current along [010]", "r²SCAN": 17.8, "PBEsol": 17.3, "RPBE": 19.5, "r²SCAN with spin–orbit coupling": 17.8}, {"member": "(100), with the current at right angles to [010]", "r²SCAN": 31.1, "PBEsol": 29.0, "RPBE": 32.6, "r²SCAN with spin–orbit coupling": 31.4}, {"member": "(110), with the current along [1-10]", "r²SCAN": 11.3, "PBEsol": 11.4, "RPBE": 13.1, "r²SCAN with spin–orbit coupling": 11.4}, {"member": "(110), with the current at right angles to [1-10]", "r²SCAN": 25.9, "PBEsol": 24.1, "RPBE": 27.7, "r²SCAN with spin–orbit coupling": 26.1}, {"member": "(101), with the current along [010]", "r²SCAN": 17.2, "PBEsol": 16.7, "RPBE": 18.9, "r²SCAN with spin–orbit coupling": 17.3}, {"member": "(101), with the current at right angles to [010]", "r²SCAN": 28.1, "PBEsol": 26.0, "RPBE": 29.5, "r²SCAN with spin–orbit coupling": 28.3}, {"member": "(111), with the current along [1-10]", "r²SCAN": 11.7, "PBEsol": 11.8, "RPBE": 13.5, "r²SCAN with spin–orbit coupling": 11.8}, {"member": "(111), with the current at right angles to [1-10]", "r²SCAN": 26.2, "PBEsol": 24.5, "RPBE": 28.0, "r²SCAN with spin–orbit coupling": 26.4}], "agreement": {"margin": 0.2, "all methods": {"on_each_member's_sign": {"agree": 10, "disagree": 0}, "on_each_pair's_order": {"agree": 44, "disagree": 0, "too_close_to_tell": 1}}, "PBEsol against r²SCAN": {"on_each_member's_sign": {"agree": 10, "disagree": 0}, "on_each_pair's_order": {"agree": 44, "disagree": 0, "too_close_to_tell": 1}, "mean_difference": -0.81, "mean_absolute_difference_as_percent_of_the_mean_size": 4.7, "mean_absolute_difference_in_changes_between_members_as_percent_of_their_mean_size": 13.1}, "RPBE against r²SCAN": {"on_each_member's_sign": {"agree": 10, "disagree": 0}, "on_each_pair's_order": {"agree": 44, "disagree": 0, "too_close_to_tell": 1}, "mean_difference": 1.71, "mean_absolute_difference_as_percent_of_the_mean_size": 8.7, "mean_absolute_difference_in_changes_between_members_as_percent_of_their_mean_size": 1.6}, "r²SCAN with spin–orbit coupling against r²SCAN": {"on_each_member's_sign": {"agree": 10, "disagree": 0}, "on_each_pair's_order": {"agree": 44, "disagree": 0, "too_close_to_tell": 1}, "mean_difference": 0.14, "mean_absolute_difference_as_percent_of_the_mean_size": 0.7, "mean_absolute_difference_in_changes_between_members_as_percent_of_their_mean_size": 1.1}}}]}